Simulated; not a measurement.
{"formula": "La2Ag4Zn3Al", "space_group": "P-4m2", "property": "plasma frequency and Fermi velocity", "method": {"name": "r²SCAN", "program": "The DFT code and BoltzTraP2 26.3.1", "known_error": "In our tests on 28 metals, its plasma frequencies missed the measured ones by 13% in the median and were mostly too high, most of all in the magnets Fe and FeSn, at 1.7 and 2.6 times the measured."}, "notes": ["BoltzTraP2 interpolated the bands from 1560 irreducible k-points. The sums over the Fermi surface are at 300 K, without spin–orbit coupling. The plasma frequency is Drude's, unscreened. All electrons are taken to have one mean free path λ, which isn't calculated. Correlations that make electrons heavier are left out."], "structure": {"cell": {"a": 4.407, "c": 10.854}, "sites": [["La", "2g", 0, 0.5, 0.2547], ["Ag", "1a", 0, 0, 0], ["Ag", "1b", 0.5, 0.5, 0], ["Ag", "2g", 0, 0.5, 0.6302], ["Zn", "1c", 0.5, 0.5, 0.5], ["Zn", "2g", 0, 0.5, 0.8668], ["Al", "1d", 0, 0, 0.5]], "relaxed_in": "r²SCAN", "starting_structure": "a calculated one from the Alexandria database"}, "values": {"plasma_frequency_eV": 4.04, "rms_fermi_velocity_1e5_m_per_s": 4.31, "resistivity_times_mean_free_path_1e-16_ohm_m2": 13.8, "lowest_plasma_frequency_eV": 3.13, "highest_plasma_frequency_eV": 4.43, "resistivity_times_mean_free_path_along_best_axis_1e-16_ohm_m2": 11.4, "resistivity_times_mean_free_path_along_worst_axis_1e-16_ohm_m2": 24.0}, "ground_state": {"method": "r²SCAN", "program": "dft", "energy_above_hull_meV_per_atom": 61, "magnetic_order": "none"}, "notes_on_the_results": {"notes": ["The plasma frequency is 4.43 eV in the ab plane and 3.13 along c, with a root mean square of 4.04. On their own k-mesh, these sums have 0.71 states per eV and atom at the Fermi level.", "The resistivity times λ is 11.4 × 10⁻¹⁶ Ω m² in the ab plane and 24.0 along c, with a harmonic mean of 13.8."]}, "run_times": {"this_property": ["r²SCAN single point with band energies (10 atoms, 256 k-points, bands at 50 k-points): 24 s on 4 vCPUs (AMD EPYC).", "r²SCAN single point with band energies, 9 runs (10 atoms, 256 k-points): from 12 s (bands at 105 k-points) to 44 s (bands at 320 k-points) on 16 vCPUs (AMD EPYC), summing to 4.7 min.", "BoltzTraP2, band interpolation and Boltzmann transport, 5 runs (10 atoms, 10 bands): from 3 s (50 irreducible k-points) to 18 s (1,560 irreducible k-points) on 4 vCPUs (AMD EPYC), summing to 38 s.", "Together these used 80 vCPU-minutes."]}}